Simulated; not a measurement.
{"formula": "KHg(HF2)F4", "space_group": "P-1", "property": "effective masses", "method": {"name": "r²SCAN without spin–orbit coupling or phonons, as the bare bands' conductivity masses, averaged over each edge's carriers at 300 K", "program": "The DFT code and BoltzTraP2 26.3.1"}, "notes": ["A carrier's mass is the harmonic mean over directions.", "The distance to the next band is the least at one k-point, among the states within 0.1 eV of the edge.", "Spin–orbit coupling on its heavy atoms can change the masses markedly.", "Values are capped at 50 mₑ. A heavier mass is only rough, and the interpolation's noise can make it far too light.", "Coordinates of k are in the reciprocal axes of the conventional cell.", "The remaining notes are on the crystal's structure and ground state.", "The gap of a halide in r²SCAN is typically 25 to 35% too narrow, by our tests."], "caution": "Some of these results are doubtful; see the notes after them.", "values": {"electron_mass_mₑ": 6.3, "electron_masses_by_direction_mₑ": {"along [110]": 2.4, "at 21° from [1−11]": 20, "at 21° from c": "over 50"}, "electron_density_of_states_mass_mₑ": 14, "effective_density_of_conduction_states_at_300_K_per_cm3": 1.3e+21, "conduction_bottom_at": "zone-boundary point k = (0.5, −0.5, 0)", "distance_to_the_next_conduction_band_eV": 4.74, "hole_mass_mₑ": 5.0, "hole_masses_by_direction_mₑ": {"at 4° from c": 2.0, "along b": 9.5, "normal to the bc plane": "over 50"}, "hole_density_of_states_mass_mₑ": 9.8, "effective_density_of_valence_states_at_300_K_per_cm3": 7.7e+20, "valence_top_at": "zone-boundary point k = (0, 0.5, 0)", "distance_to_the_next_valence_band_eV": 0.24}, "structure": {"cell": {"a": 4.546, "b": 5.134, "c": 5.76, "alpha": 93.29, "beta": 104.58, "gamma": 95.12}, "sites": [["K", "1a", 0, 0, 0], ["Hg", "1h", 0.5, 0.5, 0.5], ["H", "1e", 0.5, 0.5, 0], ["F", "2i", 0.1315, 0.5981, 0.2929], ["F", "2i", 0.2819, 0.164, 0.5087], ["F", "2i", 0.4686, 0.6884, 0.9057]], "relaxed_in": "r²SCAN", "starting_structure": "a calculated one from the Alexandria database"}, "ground_state": {"method": "r²SCAN", "program": "dft", "energy_above_hull_meV_per_atom": 0, "magnetic_order": "none"}, "notes_on_the_results": {"notes": ["Electrons, whose edge lies at the zone-boundary point k = (0.5, −0.5, 0): 2.39 mₑ along [110], 20.5 at 21° from [1−11] and 140 at 21° from c, with a harmonic mean of 6.32. Their density-of-states mass, with all bands and valleys, is 14.2 mₑ. At the edge's own wavevector, the next band lies 6.50 eV higher. Among the states within 0.1 eV of the edge, that vertical distance falls to about 4.74 eV.", "Holes, whose edge lies at the zone-boundary point k = (0, 0.5, 0): 2.03 mₑ at 4° from c, 9.49 along b and 300 normal to the bc plane, with a harmonic mean of 4.99. Their density-of-states mass, with all bands and valleys, is 9.82 mₑ. At the edge's own wavevector, the next band lies 0.37 eV lower. Among the states within 0.1 eV of the edge, that vertical distance falls to about 0.24 eV.", "The gap of these bands, 1.29 eV, is well under HSE06's with spin–orbit coupling, 2.73, so their edges may be other states than the real ones, or have other shapes.", "The remaining notes are on the crystal's structure and ground state.", "The crystal's relaxation began in space group P1 with 9 atoms in the primitive cell, and ended within 0.03 Å of the higher symmetry of space group P-1."], "on_the_method": {"known_error": "We have no test on bands as narrow as its electrons' and holes', whose masses depend strongly on the functional, and whose real carriers often hop as small polarons."}}, "run_times": {"this_property": ["r²SCAN single point with band energies, 4 runs (9 atoms, 75 k-points): from 8 s to 21 s (both of those: bands at 320 k-points) on 16 vCPUs, summing to 53 s.", "r²SCAN single point with band energies (9 atoms, 75 k-points, bands at 1 k-point): 13 s on 4 vCPUs (Intel Xeon).", "BoltzTraP2, band interpolation and Boltzmann transport (9 atoms, 4 bands, 475 irreducible k-points): 6 s on 4 vCPUs (AMD EPYC).", "Together these used 15 vCPU-minutes."]}}